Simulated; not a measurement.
{"material": "amorphous Sb₅₀Se₅₀", "family": "selector and phase-change alloys", "design": {"base": "Se", "second": "Sb", "second_percent": 50, "third": null, "third_percent": 0, "fourth": null, "fourth_percent": 0}, "nominal_atomic_percent": {"Sb": 50.0, "Se": 50.0}, "method": "A learned potential (a NEP) cooled 6 melts of about 100 atoms (starting temperature 1200 K) at 0.7 K/ps, under 0.3 GPa, and another, PET-MAD, annealed them. r²SCAN+rVV10 then relaxed each glass's atoms and volume at 0 K. The melts were cooled under a load, which was chosen to bring six trial glasses near their measured densities. So fast a quench leaves more disorder than a real glass has, and the composition may really crystallise or unmix. VASP then calculated the cells in r²SCAN+rVV10 at one k-point, without spin. A cell counts as relaxed if no force is over 0.15 eV/Å. A learned potential proposes how the ions follow a strain or a field, and directions in which it slides are pinned. That can leave one cell's modulus a fifth too high. The moduli are Voigt's averages, an upper bound. Neighbours are counted within 0.4 Å of the sum of their covalent radii but not across four-membered rings, and their means are over the atoms. The mean bond length averages each kind of bond's median. The formation energy is from the elements' crystals and molecules, whose runs had their own cutoff and k-meshes, with no correction. The electrons' responses are plain r²SCAN's. The spectrum is of independent electrons on a finer mesh, with the empty bands raised by HSE06's shift. Tauc's line is fitted where α is 100,000 to 400,000 per cm. The index is at 1550 nm, from that spectrum alone. The index leaves out the defects' absorption, below the Tauc gap or under 0.25 eV in r²SCAN. A nearly gapless cell's index can be a fifth from the others'.", "check_against_measurements": {"summary": "Against measurements on chalcogenide films and glasses, this method's mean error, and its root-mean-square error in a change, were: density 3% low and 4% (32 cases, and 1 with no value); Young's modulus 14% low and 20% (32 cases); index 7% high and 11% (18 cases); dielectric constant κ 4% high and 24% (8 cases, and 2 with no value); Tauc gap 22% low and 29% (27 cases). Over amorphous materials of all sorts, they were 1% high and 2% for 50 bond lengths, and 1% high and 13% for 53 coordination numbers. Between like materials the Tauc gap did no better than predicting no change. There were too few cases to judge dielectric constant κ. No formation energy or thermal conductivity was compared.", "properties": {"density": {"bar": "met", "least_change_taken_as_resolved": "10%"}, "Young's modulus": {"bar": "missed, with an error in a change of 20%, against a bar of 13% and 44% for predicting no change", "least_change_taken_as_resolved": "22%"}, "refractive index": {"bar": "missed, with an error in a change of 11%, against a bar of 3.5% and 22% for predicting no change", "least_change_taken_as_resolved": "13%"}, "mean bond length": {"bar": "missed, with an error in a change of 2.7% among films, against a bar of 2% and 22% for predicting no change", "least_change_taken_as_resolved": "4%"}, "mean coordination number": {"bar": "missed, with an error in a change of 13% (15% among films), against a bar of 10% and 69% for predicting no change", "least_change_taken_as_resolved": "17%"}}, "failed": {"Tauc gap, between like materials": "an error in a change of 29%, against a bar of 9% and 24% for predicting no change"}}, "remarks": ["Tauc's line is fitted to the cells' mean r²SCAN spectrum of independent electrons, raised by that much, where α is 100,000 to 400,000 cm⁻¹."], "caution": "Some of these results are doubtful; see the notes after them.", "density_g_per_cm3": {"mean": 5.417, "standard_error": 0.032, "cells": 5}, "youngs_modulus_gpa": {"mean": 21.738, "standard_error": 0.862, "cells": 5}, "refractive_index": {"mean": 3.884, "standard_error": 0.039, "cells": 3}, "static_dielectric_constant": {"mean": 27.413, "standard_error": 0.031, "cells": 2}, "tauc_gap_ev": {"mean": 0.908, "standard_error": 0.04, "cells": 3}, "mean_coordination": {"mean": 2.636, "standard_error": 0.015, "cells": 5}, "mean_bond_length_angstrom": {"mean": 2.701, "standard_error": 0.003, "cells": 5}, "formation_energy_ev_per_atom": {"mean": -0.127, "standard_error": 0.002, "cells": 5}, "reuss_lower_bound_on_youngs_modulus_gpa": 20.178, "neighbours": {"Sb": {"Sb": {"number": 1.04, "median_distance_angstrom": 2.924}, "Se": {"number": 2.116, "median_distance_angstrom": 2.646}}, "Se": {"Sb": {"number": 2.116, "median_distance_angstrom": 2.646}}}, "spectrum": {"note": "Near and below the gap it includes the defect states that so fast a quench leaves.", "photon_energy_ev": [0.4, 0.9, 1.4, 1.9, 2.4, 2.9, 3.4, 3.9], "epsilon_2": [0.0, 0.872, 4.814, 8.965, 13.178, 15.696, 15.979, 14.881]}, "notes_on_the_results": {"remarks": ["1 of the 6 melts ended with crystallites or stacked layers, and is left out.", "Cell 3 gave no response to a field. The electrons didn't reach self-consistency.", "HSE06's highest filled and lowest empty levels at Γ, which may be a defect's, lie 0.96, 1.01, 1.10 eV apart in the cells. It puts the six levels on each side of the gap 0.32 eV further apart, on average, than r²SCAN does.", "The cells' own indices are 3.927, 3.920, 3.805, and those cells' mean density is 5.386 g/cm³."]}, "run_times": ["melt and quench on a learned NEP in LAMMPS, and an anneal on PET-MAD-S 1.6, 6 runs (100 atoms): 675 to 1,226 s each on 4 vCPUs (AMD EPYC, Intel Xeon).", "r²SCAN+rVV10 relaxation in VASP, 5 runs (100 atoms): 433 to 1,209 s each on 16 vCPUs (AMD EPYC, Intel Xeon).", "r²SCAN response to a field in VASP, 2 runs (100 atoms): 1,464 to 2,997 s each on 16 vCPUs (AMD EPYC, Intel Xeon).", "r²SCAN+rVV10 force constants in VASP, 2 runs (100 atoms): 423 to 739 s each on 16 vCPUs (AMD EPYC, Intel Xeon).", "r²SCAN+rVV10 elastic constants in VASP, 5 runs (100 atoms): 713 to 1,429 s each on 16 vCPUs (AMD EPYC, Intel Xeon).", "HSE06 levels in VASP, 3 runs (100 atoms): 148 to 236 s each on 16 vCPUs (AMD EPYC, Intel Xeon).", "r²SCAN optical spectrum in VASP, 3 runs (100 atoms): 549 to 749 s each on 16 vCPUs (AMD EPYC, Intel Xeon).", "r²SCAN response to a field in VASP, with no result: 5,948 s on 16 vCPUs (AMD EPYC)."]}